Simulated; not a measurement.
{"formula": "Mg2GaSbO6", "space_group": "R3", "property": "Raman spectrum", "method": {"name": "harmonic modes at Γ, from force constants, Born charges and Raman tensors by perturbation theory in r²SCAN, with Placzek's formula for a powder's areas at 532 nm and 300 K, off resonance", "program": "The DFT code, with our own scripts for the modes, their symmetries and their areas", "known_error": "In our tests on 40 insulators, half of 110 measured Raman lines were met within 1.4%, and nine in ten within 7%; the line of largest area was the one that is measured strongest in 8 of 10 crystals (whose spectra we took from memory), and no efficiency was set against a measured one."}, "notes": ["Strongest means of largest area. Widths aren't calculated, and a narrow line may stand taller.", "Only a few kinds of bond are examined in naming a mode's motion, so it may also stretch others.", "Stability away from Γ wasn't calculated.", "The values leave out spin–orbit coupling.", "The remaining notes are on the crystal's structure and ground state.", "The gap in r²SCAN is typically 20 to 30% too narrow, by our tests."], "structure": {"cell": {"a": 5.124, "c": 13.675}, "sites": [["Mg", "3a", 0, 0, 0], ["Mg", "3a", 0, 0, 0.497], ["Ga", "3a", 0, 0, 0.2114], ["Sb", "3a", 0, 0, 0.7055], ["O", "9b", 0.0425, 0.6858, 0.2749], ["O", "9b", 0.0426, 0.3545, 0.7745]], "relaxed_in": "r²SCAN", "starting_structure": "a calculated one, made by putting other elements into a structure from the Materials Project or the Crystallography Open Database and relaxing it with the learned potential PET-OMat"}, "values": {"lines_allowed_by_symmetry": 18, "strongest_line_cm-1": 718, "strongest_line_percent_of_area": 48, "strongest_line_efficiency_1e-9_per_cm_per_sr": 130, "total_efficiency_1e-9_per_cm_per_sr": 260, "lines": [{"frequency_cm-1": 200, "symmetry": "A", "area_percent_of_strongest": 1, "kinetic_energy_and_motion": "Ga 56%, Mg 22%, Sb 16%"}, {"frequency_cm-1": 235, "symmetry": "E", "area_percent_of_strongest": 3, "kinetic_energy_and_motion": "Ga 64%, Sb 21%"}, {"frequency_cm-1": 263, "symmetry": "A", "area_percent_of_strongest": 8, "kinetic_energy_and_motion": "Mg 35%, O 32%, Sb 20%"}, {"frequency_cm-1": 294, "symmetry": "E", "area_percent_of_strongest": 1, "kinetic_energy_and_motion": "O 61%, Mg 29%"}, {"frequency_cm-1": 306, "symmetry": "E", "area_percent_of_strongest": 5, "kinetic_energy_and_motion": "O 68%, Mg 21%"}, {"frequency_cm-1": 313, "symmetry": "A", "area_percent_of_strongest": 6, "kinetic_energy_and_motion": "Mg 58%, O 41%"}, {"frequency_cm-1": 333, "symmetry": "E", "area_percent_of_strongest": 6, "kinetic_energy_and_motion": "O 56%, Mg 31%"}, {"frequency_cm-1": 382, "symmetry": "E", "area_percent_of_strongest": 5, "kinetic_energy_and_motion": "Mg 56%, O 34%"}, {"frequency_cm-1": 396, "symmetry": "A", "area_percent_of_strongest": 17, "kinetic_energy_and_motion": "Mg 57%, Sb 22%"}, {"frequency_cm-1": 438, "symmetry": "A", "area_percent_of_strongest": 8, "kinetic_energy_and_motion": "O 98%"}, {"frequency_cm-1": 443, "symmetry": "E", "area_percent_of_strongest": 7, "kinetic_energy_and_motion": "O 64%, Mg 33%"}, {"frequency_cm-1": 463, "symmetry": "A", "area_percent_of_strongest": 15, "kinetic_energy_and_motion": "O 89%"}, {"frequency_cm-1": 501, "symmetry": "E", "area_percent_of_strongest": 3, "kinetic_energy_and_motion": "O 85%"}, {"frequency_cm-1": 535, "symmetry": "A", "area_percent_of_strongest": 10, "kinetic_energy_and_motion": "O 97%"}, {"frequency_cm-1": 553, "symmetry": "E", "area_percent_of_strongest": 3, "kinetic_energy_and_motion": "O 97%"}, {"frequency_cm-1": 613, "symmetry": "A", "area_percent_of_strongest": 3, "kinetic_energy_and_motion": "O 95%; stretches Sb–O"}, {"frequency_cm-1": 670, "symmetry": "E", "area_percent_of_strongest": 5, "kinetic_energy_and_motion": "O 96%; stretches Sb–O"}, {"frequency_cm-1": 718, "symmetry": "A", "area_percent_of_strongest": 100, "kinetic_energy_and_motion": "O 100%; stretches Sb–O and Ga–O"}], "optical_modes_by_where_symmetry_allows_them": {"Raman and infrared": "9A + 9E"}, "mean_electronic_permittivity": 3.67}, "ground_state": {"method": "r²SCAN", "program": "dft", "energy_above_hull_meV_per_atom": 28, "magnetic_order": "none"}, "notes_on_the_results": {"notes": ["In the vibration at 718 cm⁻¹, with the largest move of an atom taken as 0.1 Å, the first-order changes of length include +0.08 to +0.09 Å for Ga–O (1.94 to 2.10 Å long, and changing most at 1.94), −0.10 to −0.08 Å for Sb–O (1.96 to 2.04 Å long, and changing most at 1.96) and −0.02 to +0.05 Å for Mg–O (2.02 to 2.17 Å long, and changing most at 2.02).", "For the three strongest lines, the sites with at least 15% of the kinetic energy are: O2 (53%) and O1 (47%) in the A line at 718 cm⁻¹; Mg2 (36%), Sb (22%) and Mg1 (21%) in the A line at 396 cm⁻¹; O2 (51%) and O1 (38%) in the A line at 463 cm⁻¹. An element's sites are numbered in the structure's order.", "Polar modes are given at their transverse frequencies, with only the Raman area that is scattered within about 15 cm⁻¹ of those. Their longitudinal and oblique waves scatter at other frequencies, up to 753 cm⁻¹, and are left out of the lines, the total and the shares."]}, "run_times": {"this_property": ["r²SCAN DFPT Γ-point phonons, permittivity and Born charges with their ground state (10 atoms, 98 k-points, further k-points of its own for the field's response): 32 s on 4 vCPUs (AMD EPYC 9R45).", "r²SCAN DFPT Raman tensors and χ⁽²⁾ with their ground state (10 atoms, 3×3×3 k-mesh, 5×5×5 k-mesh for the density and further k-points of its own for the field's response): 31 s on 16 vCPUs (AMD EPYC).", "Together these used 10 vCPU-minutes."]}}